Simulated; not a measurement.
{"formula": "FeB2O4", "space_group": "P-1", "property": "magnetic ground state among collinear orders", "method": {"name": "r²SCAN+U (U = 2.5 eV on Fe)", "program": "dft", "known_error": "On oxides and halides with a U in our tests, it told rightly whether a magnet has a net moment or is an antiferromagnet in 158 of 184, missed measured ordered moments by 0.3 μB on average, and gave an order to 10 of 11 that really have none. Its competing phases and elements may have used any of our builds. Put on one zero, their energies agreed within 0.13 meV per atom in nine of ten, but about one magnetic run in fifty ended in another state."}, "notes": ["The moments are spins alone, and a site's is that within a sphere whose radius is about 0.4 of its atom's shortest bond.", "A label such as O1 counts that element's sites, in the structure's order.", "In our tests on oxides, the gap in r²SCAN with a U missed measured ones by 0.5 eV on average, and was about as often too wide as too narrow."], "caution": "Some of these results are doubtful; see the notes after them.", "values": {"magnetic_order": "antiferromagnetic", "kind_of_order_is_decided_in_this_method": true, "net_moment_μB_per_formula_unit": 0.0, "site_moments_μB": {"Fe": [3.48, -3.48], "O1": [0.04, -0.04]}, "list_of_orders": [{"order": "the ground state's order (spins opposed in all of the Fe–Fe pairs at 2.88 Å, none at 2.90 Å, none at 4.66 Å and all at 4.72 Å)", "energy_meV_per_magnetic_atom": -17.1}, {"order": "spins opposed in all of the Fe–Fe pairs at 2.88 Å, none at 2.90 Å, none at 4.66 Å and none at 4.72 Å", "energy_meV_per_magnetic_atom": -15.9}, {"order": "spins opposed in all of the Fe–Fe pairs at 2.88 Å, none at 2.90 Å, all at 4.66 Å and all at 4.72 Å", "energy_meV_per_magnetic_atom": -15.4}, {"order": "spins opposed in all of the Fe–Fe pairs at 2.88 Å, all at 2.90 Å, none at 4.66 Å and none at 4.72 Å", "energy_meV_per_magnetic_atom": -13.6}, {"order": "parallel spins", "energy_meV_per_magnetic_atom": 0}]}, "structure": {"cell": {"a": 4.434, "b": 5.5, "c": 5.657, "alpha": 120.13, "beta": 89.89, "gamma": 105.55}, "sites": [["Fe", "2i", 0.255, 0.5054, 0.1626], ["B", "2i", 0.121, 0.1231, 0.4184], ["B", "2i", 0.3775, 0.8759, 0.797], ["O", "2i", 0.0215, 0.2059, 0.6975], ["O", "2i", 0.0374, 0.7812, 0.728], ["O", "2i", 0.462, 0.2177, 0.4403], ["O", "2i", 0.4789, 0.7933, -0.0043]], "relaxed_in": "r²SCAN+U (U = 2.5 eV on Fe)", "starting_structure": "a calculated one from the Materials Project"}, "ground_state": {"method": "r²SCAN+U", "program": "dft", "energy_above_hull_meV_per_atom": 17}, "notes_on_the_results": {"notes": ["By their coarse meshes of k-points, the list's energies can be several meV off.", "Spins are opposed in all of the Fe–Fe pairs at 2.84 Å and in none at 2.89 Å. The spins form alternating (−1 1 2) layers, 1.8 Å apart.", "This is the lowest state found from 17 collinear starts. The list's distances and energies, per Fe, are from rougher runs with fewer k-points, on the structure relaxed from parallel spins. With the two compared states relaxed and with the full k-points, this state lies 18.6 meV per Fe below parallel spins. The list leaves out further states, from −13.5 up.", "The electrons with a U may settle in several states, and this is the lowest that a search found in this cell."]}}